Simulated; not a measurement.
{"formula": "Co2NiSi", "space_group": "Fm-3m", "property": "magnetic ground state among collinear orders", "method": {"name": "r²SCAN", "program": "dft", "known_error": "On metals of V to Ni other than oxides and halides in our tests, it told rightly whether a magnet has a net moment or is an antiferromagnet in 82 of 96, made strong magnets' net moments 14% too large on average, and gave moments to 13 of 22 that have no magnetic order. Its competing phases and elements may have used any of our builds. Put on one zero, their energies agreed within 0.13 meV per atom in nine of ten, but about one magnetic run in fifty ended in another state."}, "notes": ["The moments are spins alone, and a site's is that within a sphere whose radius is about 0.4 of its atom's shortest bond.", "Moments that are too large can reverse the polarisation's sign, as they do in iron.", "r²SCAN puts the magnetic metals Cr, Fe and Co too low in energy beside many of their compounds, so one that has been made can seem unstable, most of all where that element is among its competing phases.", "In our tests r²SCAN made most magnetic metals' net moments too large, a few by over half. A weak moment can be several times too large, and even a large one may not be real."], "caution": "Some of these results are doubtful; see the notes after them.", "structure": {"cell": {"a": 5.535}, "sites": [["Co", "8c", 0.25, 0.25, 0.25], ["Ni", "4a", 0, 0, 0], ["Si", "4b", 0.5, 0.5, 0.5]], "relaxed_in": "r²SCAN", "starting_structure": "a calculated one from the Alexandria database"}, "values": {"magnetic_order": "ferromagnetic", "kind_of_order_is_decided_in_this_method": true, "net_moment_μB_per_formula_unit": 3.27, "magnetisation_T": 0.9, "site_moments_μB": {"Co": 1.39, "Ni": 0.77, "Si": -0.05}, "spin_polarisation_at_fermi_level_percent": -65, "list_of_orders": [{"order": "parallel spins", "energy_meV_per_magnetic_atom": 0}, {"order": "spins opposed in 1/4 of the Co–Ni pairs at 2.40 Å and 1/3 of the Co–Co pairs at 2.77 Å", "energy_meV_per_magnetic_atom": 63}, {"order": "spins opposed in 2/3 of the Co–Co pairs at 2.77 Å (no moment on Ni)", "energy_meV_per_magnetic_atom": 97}]}, "ground_state": {"method": "r²SCAN", "program": "dft", "energy_above_hull_meV_per_atom": 72}, "notes_on_the_results": {"notes": ["By their coarse meshes of k-points, the list's energies can be several meV off.", "The polarisation is averaged over about 0.1 eV, and is negative since it favours the minority spin.", "This is the lowest state found from ten collinear starts. The list's distances and energies, per Co or Ni atom, are from rougher runs with fewer k-points, on the structure relaxed from parallel spins. With the two compared states relaxed and with the full k-points, the best other state of short period (spins opposed in 2/3 of the Co–Co pairs at 2.77 Å) lies 85 meV per Co or Ni atom higher. An order that turns over less often, as with two layers up and two down, or unevenly, as with one spin in four, lies closer to parallel spins, at +63 meV per Co or Ni atom in the rougher runs, but isn't counted as the best other state. The list leaves out further states, from +99 up.", "It isn't a half-metal: the minority spin has a gap of 0.25 eV, but the Fermi level lies 0.20 eV above it."]}}